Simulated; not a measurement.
{"material": "amorphous Ta₅₁Ti₄₉", "nominal_atomic_percent": {"Ta": 51.0, "Ti": 49.0}, "how_its_cells_were_made": "The learned potential PET-MAD-S 1.6 cooled 6 melts of about 99 atoms (starting temperature 2200 to 2400 K) at 17 to 170 K/ps, with its pressure corrected to DFT's, to 45% of their starting temperature, and then to 300 K in a few ps. VASP, in r²SCAN at one k-point, without spin, then relaxed each glass's atoms and volume at 0 K. So fast a quench leaves more disorder than a real glass has, and the composition may really crystallise or unmix.", "cell": "Number 4 of 4. One cell's values scatter about the glass's.", "atoms_in_the_cell": {"Ta": 52, "Ti": 50}, "structure": {"method": "A learned potential's quench, relaxed in r²SCAN by VASP.", "cubic_cell_side_angstrom": 12.181, "positions_angstrom": {"Ta": [[2.12, 6.02, 8.54], [11.74, 9.71, 10.65], [7.53, 4.96, 6.06], [2.41, 10.23, 11.66], [8.63, 7.63, 4.77], [11.23, 8.26, 3.77], [1.63, 2.94, 8.98], [0.54, 5.47, 4.28], [4.17, 10.77, 9.28], [8.82, 8.5, 1.94], [5.87, 7.42, 5.7], [3.01, 6.23, 5.5], [8.22, 5.88, 0.48], [11.4, 7.43, 8.62], [10.42, 12.16, 10.16], [7.38, 0.07, 5.32], [6.95, 2.59, 4.07], [10.23, 6.06, 2.48], [5.98, 2.73, 7.14], [4.6, 6.98, 3.13], [4.96, 11.88, 11.94], [7.34, 4.21, 8.87], [9.95, 4.42, 7.84], [0.98, 8.04, 6.34], [3.78, 8.28, 7.43], [0.47, 0.91, 3.16], [10.63, 1.43, 1.12], [5.37, 11.88, 3.31], [3.45, 9.16, 4.64], [4.18, 2.91, 0.12], [1.49, 2.75, 1.26], [3.23, 3.67, 6.9], [9.46, 4.23, 4.46], [11.86, 10.55, 7.83], [6.5, 9.27, 3.69], [1.62, 10.39, 2.28], [4.53, 1.32, 5.55], [2.36, 10.76, 6.92], [1.72, 8.99, 9.11], [7.25, 11.05, 10.25], [2.91, 4.91, 2.53], [8.22, 7.05, 7.76], [5.13, 9.14, 11.3], [0.0, 2.16, 11.07], [6.26, 1.63, 1.34], [7.97, 8.41, 11.2], [4.38, 3.98, 9.64], [8.28, 0.84, 11.86], [4.98, 4.47, 4.75], [5.02, 10.59, 6.15], [10.83, 4.44, 0.24], [6.31, 6.36, 10.31]], "Ti": [[7.57, 9.63, 6.5], [9.32, 9.48, 9.04], [1.73, 7.7, 3.31], [9.17, 10.37, 4.21], [9.3, 11.71, 7.34], [5.84, 1.52, 10.1], [10.36, 9.0, 6.37], [11.53, 3.53, 2.82], [11.23, 1.77, 8.22], [1.48, 1.25, 6.63], [0.81, 7.12, 11.02], [2.79, 1.17, 10.93], [6.25, 8.76, 8.72], [11.57, 2.93, 5.66], [1.98, 4.54, 11.31], [4.11, 2.28, 3.0], [4.27, 9.76, 1.83], [3.69, 7.2, 10.13], [9.29, 5.93, 10.09], [5.87, 4.35, 1.94], [6.36, 12.07, 7.83], [12.15, 8.79, 1.09], [4.32, 5.63, 0.11], [8.16, 0.09, 2.42], [0.65, 5.94, 1.35], [8.64, 3.3, 1.81], [1.21, 11.99, 9.46], [6.91, 3.65, 11.57], [10.65, 6.33, 6.01], [9.61, 3.11, 10.49], [8.81, 2.3, 6.45], [9.69, 1.43, 3.93], [2.93, 0.39, 1.43], [2.82, 7.73, 0.77], [2.73, 11.97, 4.33], [0.58, 4.84, 7.0], [11.85, 4.84, 9.89], [10.93, 11.1, 2.47], [10.47, 7.39, 11.99], [9.59, 10.53, 0.03], [0.45, 10.33, 4.78], [3.72, 1.07, 8.16], [11.33, 0.18, 5.65], [6.93, 10.37, 0.99], [7.31, 5.94, 3.3], [6.15, 7.62, 1.1], [0.34, 11.91, 0.2], [8.28, 1.4, 9.02], [5.19, 5.73, 7.65], [1.96, 3.08, 4.43]]}}, "density": {"method": "The volume that VASP's r²SCAN gave after the learned potential's quench.", "known_error": "Against 31 measured amorphous metals it was 3% high on average, and its root-mean-square error in a change was 9%.", "g_per_cm3": 10.8}, "resistivity": {"method": "Calculated by the Kubo–Greenwood formula, in r²SCAN without spin, by our plane-wave PAW DFT code, at 500 eV on a shifted 3×3×3 mesh. The formula's delta function is broadened to a half-width of 0.1 eV at 1/e of its height. The conductivity is averaged over the axes. The structure is VASP's relaxed one, with no thermal motion, so the temperature enters only by the Fermi function. Spin–orbit coupling, localisation beyond the cell, and a real sample's impurities, voids and surfaces are left out.", "known_error": "It narrowly missed our bar on 93 measured amorphous metals with under 40% of Mn, Fe and Co. It was about 10% low on average, and the root-mean-square error of the logarithm was 26% (32% among films), against 53% for one constant. By a split made afterwards, the 71 that are based on transition metals give 21% against 28%, with 83% of clearly different pairs in the right order, where our bar is 85%. All ten that measure over 300 µΩ cm came out at 0.4 to 0.7 of that. Only one of the 93 held nitrogen, and none was a boride or phosphide of an early transition metal.", "cautions": ["Some of these results are doubtful; see the notes after them."], "at_300_k_microohm_cm": 147.0, "at_other_broadenings_microohm_cm": {"0.05 eV": 150.0, "0.2 eV": 144.0, "0.4 eV": 137.0}, "notes_on_the_results": {"cautions": ["In this cell, Bragg reflections are stronger than in most of our glasses, and such partial order can lower the resistivity.", "Among the checked alloys that were calculated at 100 to 200 µΩ cm, one constant did as well as this method (22%), so a small difference from another such alloy may not be real."]}}, "density_of_states": {"method": "Our sums over the same levels, in r²SCAN without spin, by our plane-wave PAW DFT code, each broadened by exp(−x²/s²) with s = 0.15 eV, and counting both spins.", "known_error": "It wasn't checked against measurements. A measured Sommerfeld coefficient is larger than the bare one, by the electrons' coupling to vibrations and spins.", "at_the_fermi_level_per_ev_and_atom": 1.1}, "run_times": ["r²SCAN ground state and Kubo–Greenwood sums in our DFT code (102 atoms): 443 s on 16 vCPUs (AMD EPYC)."]}